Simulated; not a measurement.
{"formula": "SrCuBi", "space_group": "P6_3/mmc", "property": "phonon spectrum", "method": {"name": "harmonic phonons by finite displacements in r²SCAN+rVV10", "program": "The DFT code for the forces and phonopy 4.13 for the interpolation, with our own scripts for the force constants and sums", "known_error": "In our tests on crystals that r²SCAN makes metals without moments, the entropy at 298 K was typically 2% from the measured one and at worst 13% too low (13 crystals), the highest optical frequency at Γ, without any longitudinal shift, typically 4% and at worst 14% (14), and the zone's boundary wasn't tested."}, "notes": ["The force constants are from frozen waves at 8 distinct wavevectors, on a superlattice that is at least 17 Å across.", "The electrons are smeared by 0.15 eV, which weakens any anomaly that comes from the Fermi surface.", "The sums over the modes are given whether or not the crystal survives to each temperature, and leave out anharmonicity, thermal expansion and the electrons' part.", "The k-points can move a metal's low modes far: in our tests a denser mesh raised one by half in one metal, and made a large imaginary one real in another.", "An instability that the Fermi surface causes between the calculated wavevectors could be missed, as could a weak one to a uniform strain.", "The Debye temperature is that of a Debye spectrum with the same mean frequency, and can lie far from the usual one, which rests on the sound waves.", "The dispersion's lines are in the reciprocal axes of the conventional cell, and run from Γ up to the wave that doubles the primitive cell. A point with * is interpolated, which is least sure for the lowest branches, and can make a real mode imaginary.", "The vibrations are calculated without spin–orbit coupling, which can shift them with such heavy atoms."], "caution": "Some of these results are doubtful; see the notes after them.", "structure": {"cell": {"a": 4.61, "c": 8.85}, "sites": [["Sr", "2a", 0, 0, 0], ["Cu", "2c", "1/3", "2/3", 0.25], ["Bi", "2d", "1/3", "2/3", 0.75]], "relaxed_in": "r²SCAN+rVV10", "starting_structure": "a calculated one from the Materials Project"}, "values": {"has_imaginary_modes": false, "highest_frequency_cm-1": 170, "optical_frequencies_at_gamma_cm-1": [54, 54, 59, 69, 74, 91, 91, 103, 103, 113, 148, 165, 165, 165, 165], "frequencies_at_zone_boundary_cm-1": {"A": [36, 36, 36, 36, 50, 50, 68, 68, 98, 98, 98, 98, 141, 141, 165, 165, 165, 165], "M": [41, 50, 60, 60, 80, 81, 83, 93, 96, 100, 108, 113, 115, 133, 152, 159, 164, 168], "L": [53, 53, 55, 55, 77, 77, 90, 90, 95, 95, 112, 112, 125, 125, 155, 155, 166, 166]}, "dispersion_cm-1": {"(ζ, 0, 0)": {"ζ = 0": [0, 0, 0, 54, 54, 59, 69, 74, 91, 91, 103, 103, 113, 148, 165, 165, 165, 165], "ζ = 1/8*": [21, 22, 41, 55, 61, 62, 63, 75, 91, 97, 102, 108, 112, 141, 164, 165, 166, 167], "ζ = 1/4": [38, 39, 54, 59, 69, 73, 76, 79, 93, 100, 106, 108, 113, 128, 163, 164, 167, 167], "ζ = 3/8*": [43, 48, 56, 60, 76, 80, 81, 93, 98, 100, 102, 113, 114, 128, 157, 163, 164, 167], "ζ = 1/2": [41, 50, 60, 60, 80, 81, 83, 93, 96, 100, 108, 113, 115, 133, 152, 159, 164, 168]}, "(ζ, ζ, 0)": {"ζ = 0": [0, 0, 0, 54, 54, 59, 69, 74, 91, 91, 103, 103, 113, 148, 165, 165, 165, 165], "ζ = 1/6*": [43, 50, 52, 62, 71, 72, 80, 83, 95, 102, 106, 108, 113, 125, 161, 163, 166, 169], "ζ = 1/4": [48, 52, 61, 69, 78, 80, 82, 97, 99, 102, 107, 111, 116, 122, 152, 154, 168, 168], "ζ = 1/3*": [50, 50, 60, 72, 82, 82, 91, 91, 98, 108, 108, 113, 119, 119, 149, 149, 167, 170], "ζ = 1/2": [41, 50, 60, 60, 80, 81, 83, 93, 96, 100, 108, 113, 115, 133, 152, 159, 164, 168]}, "(0, 0, ζ)": {"ζ = 0": [0, 0, 0, 54, 54, 59, 69, 74, 91, 91, 103, 103, 113, 148, 165, 165, 165, 165], "ζ = 1/8*": [9, 9, 15, 52, 52, 60, 68, 74, 91, 91, 103, 103, 116, 148, 165, 165, 165, 165], "ζ = 1/4*": [19, 19, 28, 48, 48, 62, 63, 72, 93, 93, 102, 102, 124, 148, 165, 165, 165, 165], "ζ = 3/8*": [27, 27, 40, 43, 43, 57, 65, 70, 96, 96, 100, 100, 133, 146, 165, 165, 165, 165], "ζ = 1/2": [36, 36, 36, 36, 50, 50, 68, 68, 98, 98, 98, 98, 141, 141, 165, 165, 165, 165]}}, "density_of_states": {"bin_width_cm-1": 10, "percent_of_modes": [0, 0, 1, 2, 7, 9, 6, 10, 7, 9, 11, 10, 5, 1, 1, 6, 16]}, "mean_frequency_cm-1": 101, "mean_frequency_by_element_cm-1": {"Sr": 102, "Cu": 119, "Bi": 83}, "debye_temperature_of_the_mean_frequency_K": 195, "widest_gap_cm-1": 0, "zero_point_energy_meV_per_atom": 18.9, "vibrational_free_energy_meV_per_atom": {"50 K": 18, "100 K": 10, "200 K": -19, "298 K": -61, "600 K": -232, "1000 K": -520}, "vibrational_entropy_J_per_K_mol_atoms": {"50 K": 8.0, "100 K": 20.0, "200 K": 35.6, "298 K": 45.2, "600 K": 62.4, "1000 K": 75.1}, "isochoric_heat_capacity_J_per_K_mol_atoms": {"50 K": 13.3, "100 K": 20.6, "200 K": 23.7, "298 K": 24.4, "600 K": 24.8, "1000 K": 24.9}, "isochoric_specific_heat_at_298_K_J_per_g_K": 0.203, "mean_on_site_force_constant_N_per_m": {"Sr": 56, "Cu": 61, "Bi": 106}, "rms_displacement_along_one_axis_at_298_K_Å": {"Sr": 0.105, "Cu": 0.12, "Bi": 0.097}, "rms_displacement_along_one_axis_at_0_K_Å": {"Sr": 0.045, "Cu": 0.052, "Bi": 0.035}, "rms_displacement_by_axis_at_298_K_Å": {"Sr": {"c": 0.103, "perpendicular to c": 0.106}, "Cu": {"c": 0.149, "perpendicular to c": 0.103}, "Bi": {"c": 0.116, "perpendicular to c": 0.086}}}, "ground_state": {"method": "r²SCAN+rVV10", "program": "dft", "energy_above_hull_meV_per_atom": 40, "magnetic_order": "none"}, "notes_on_the_results": {"notes": ["The zone's boundary is listed only where a wave doubles the cell. The softest mode there has 62% of its kinetic energy on Bi, 20% on Cu and 18% on Sr, and moves the atoms mostly perpendicular to c.", "The spectrum has no gap wider than 6 cm⁻¹.", "It's calculated as a metal, without LO–TO splitting, so if the real crystal has a gap, the top of each band of modes may be too low.", "The remaining notes are on the crystal's structure and ground state.", "The ground state's bands, in r²SCAN+rVV10, touch or overlap only slightly, and that functional can close a real gap.", "Spin–orbit coupling takes the ground state's density of states at the Fermi level from 0.01 to 0.10 per eV per atom."]}, "run_times": {"this_property": ["r²SCAN+rVV10 single point (6 atoms, 864 k-points): 16 s on 4 vCPUs (AMD EPYC).", "r²SCAN+rVV10 single point, 27 runs: from 27 s (6 atoms, 864 k-points) to 2.8 min (24 atoms, 216 k-points) on 16 vCPUs, summing to 45 min.", "phonopy, phonon spectrum and thermal properties from given force constants (6 atoms): 1 s on 4 vCPUs (AMD EPYC).", "phonopy, phonon density of states from given force constants (6 atoms): 1 s on 4 vCPUs (AMD EPYC).", "phonopy, phonon dispersion from given force constants (6 atoms): 1 s on 4 vCPUs (AMD EPYC).", "Together these used 12 vCPU-hours."]}}